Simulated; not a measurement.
{"formula": "Rb2Li14Hf3O14", "space_group": "Immm", "property": "spin–orbit splittings at the band edges", "method": {"name": "r²SCAN with spin–orbit coupling", "program": "dft", "known_error": "In our tests on 11 semiconductors with no atom heavier than tellurium, r²SCAN's split-off energies were typically 5% under the measured ones (in Carrier and Wei, arXiv:cond-mat/0403409), while its gaps are usually too narrow, and its spin splittings have had only one test against measurement (Sakano et al., arXiv:1205.3005)."}, "notes": ["The bands, and so the gap, were made self-consistent with spin–orbit coupling, with no atom moved.", "The crystal has an inversion, which with time reversal keeps every level twofold, so no band's spins are split.", "Coordinates of k are in the reciprocal axes of the conventional cell.", "The remaining notes are on the crystal's structure and ground state.", "The gap in r²SCAN is typically 20 to 30% too narrow, by our tests."], "structure": {"cell": {"a": 7.253, "b": 7.749, "c": 12.483}, "sites": [["Rb", "4e", 0.2719, 0, 0], ["Li", "4g", 0, 0.3445, 0], ["Li", "8l", 0, 0.3575, 0.2698], ["Li", "16o", 0.2272, 0.3412, 0.1357], ["Hf", "2c", 0.5, 0.5, 0], ["Hf", "4i", 0, 0, 0.2298], ["O", "4f", 0.2133, 0.5, 0], ["O", "8l", 0, 0.1787, 0.3727], ["O", "8l", 0, 0.2089, 0.1315], ["O", "8m", 0.2849, 0, 0.2461]], "relaxed_in": "r²SCAN", "starting_structure": "a guess, made by putting other elements into another crystal's structure, and relaxing or resizing it with learned potentials"}, "values": {"r²SCAN_gap_without_the_coupling_eV": 5.41, "r²SCAN_gap_with_the_coupling_eV": 5.4, "valence_top_at": "zone-boundary point k = (0, 0, 1)", "conduction_bottom_at": "Γ", "valence_spin_splitting_meV": 0, "valence_spin_splitting_coefficient_α_eV_Å": 0, "conduction_spin_splitting_meV": 0, "conduction_spin_splitting_coefficient_α_eV_Å": 0}, "ground_state": {"method": "r²SCAN", "program": "dft", "energy_above_hull_meV_per_atom": 0, "magnetic_order": "none"}, "notes_on_the_results": {"notes": ["Without the coupling, neither edge is a threefold level that lies clear of the other bands, so no split-off energy is given."]}, "run_times": {"this_property": ["r²SCAN+SOC single point with band energies (33 atoms, 32 k-points, with a search for the band edges over many further k-points): 26 s on 16 vCPUs (Intel Xeon)."]}}